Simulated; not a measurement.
{"formula": "C4H4MnN8O2", "space_group": "P2_1/c", "property": "orbital make-up of the electronic states", "method": {"name": "r²SCAN+rVV10, with Löwdin's projections of the states", "program": "our DFT code", "known_error": "In our tests on 61 crystals, our DFT code and VASP agreed within 0.05 eV on a centre and 1 point on a share nine times in ten, but another choice of orbitals often changes a share by 10 to 60% of itself, and typically moves a centre by 0.1 eV, or by 0.3 for an early metal's d and 0.7 for a metal's p."}, "notes": ["Our DFT code projects the states on free atoms' orbitals, made orthogonal by Löwdin's method, and our own script averages over energy, so counts and shares are approximate.", "A shell's centre is the mean energy of the middle 80% of its filled states, over all its element's atoms, and its marks are the means around their 10% and 90% points. Its count includes its share of the bonds, so a formally empty shell has one too.", "Energies are from the valence-band top, and states are counted down to −12 eV. A shell may have gaps between its marks, so its centre is a mean and needn't be a level. Weight in a distant band can pull a mark far out, and the centre too.", "The shares of the highest filled and the lowest empty state are means over any states that are degenerate with them. Those within 0.3 eV can differ, since a flatter band nearby can outweigh that state.", "The rest of the states lies in shells that aren't named, such as most elements' outer s, or in no orbital, as between the atoms. Most metals' empty p shells aren't projected on, so their neighbours' counts and shares take in part of that weight.", "The remaining notes are on the crystal's structure and ground state.", "r²SCAN makes azides too stable beside N₂. So an azide can seem stable though the real one would release energy by giving off N₂.", "Without a U, the gap in r²SCAN+rVV10 of a compound with moments on an open d shell can be several times too narrow.", "r²SCAN+rVV10 can choose the wrong magnetic order, or give one to a crystal that really has none."], "caution": "Some of these results are doubtful; see the notes after them.", "values": {"filled_shells": {"Mn 3d": {"electrons_per_atom": 5.2, "centre_eV": -2.21, "lower_mark_eV": -5.5, "upper_mark_eV": -0.2}, "C 2p": {"electrons_per_atom": 2.5, "centre_eV": -6.89, "lower_mark_eV": -10.7, "upper_mark_eV": -3.2}, "O 2p": {"electrons_per_atom": 4.5, "centre_eV": -4.72, "lower_mark_eV": -9.6, "upper_mark_eV": -2.2}, "N 2p": {"electrons_per_atom": 3.0, "centre_eV": -5.94, "lower_mark_eV": -9.0, "upper_mark_eV": -1.4}, "H 1s": {"electrons_per_atom": 0.6, "centre_eV": -7.87, "lower_mark_eV": -10.0, "upper_mark_eV": -6.6}}, "shares_within_0.3_eV_of_the_valence_band_top_percent": {"Mn 3d": 47, "N 2p": 37, "O 2p": 6, "C 2p": 4, "the rest": 6}, "shares_within_0.3_eV_of_the_conduction_band_bottom_percent": {"N 2p": 44, "C 2p": 32, "O 2p": 17, "Mn 3d": 4, "the rest": 4}, "shares_of_the_highest_filled_state_percent": {"N 2p": 50, "Mn 3d": 42, "O 2p": 1, "C 2p": 1, "the rest": 6}, "shares_of_the_lowest_empty_state_percent": {"N 2p": 44, "C 2p": 33, "O 2p": 15, "Mn 3d": 3, "the rest": 4}}, "structure": {"cell": {"a": 6.268, "b": 9.947, "c": 6.425, "beta": 99.32}, "sites": [["Mn", "2a", 0, 0, 0], ["C", "4e", 0.372, 0.1101, 0.495], ["C", "4e", 0.4761, 0.0618, 0.6832], ["O", "4e", 0.2935, 0.0936, 0.1333], ["N", "4e", 0.0165, 0.6409, 0.7519], ["N", "4e", 0.097, 0.7463, 0.7926], ["N", "4e", 0.1748, 0.6482, 0.3376], ["N", "4e", 0.3961, 0.0484, 0.3125], ["H", "4e", 0.2685, 0.1973, 0.4837], ["H", "4e", 0.4606, 0.1047, 0.8346]], "relaxed_in": "r²SCAN+rVV10", "starting_structure": "a measured one from the Crystallography Open Database"}, "ground_state": {"method": "r²SCAN+rVV10", "program": "our DFT code", "energy_above_hull_meV_per_atom": 520, "magnetic_order": "antiferromagnetic"}, "notes_on_the_results": {"notes": ["What a shell has below the lowest energy that is counted, as in the 2s bands of N, O and F, is left out, so its count can be short. That limit may run through a band here, so the marks and centres of C 2p and H 1s may depend on it."]}, "run_times": {"this_property": ["Our DFT code, r²SCAN+rVV10 single point with density of states (76 atoms, 36 k-points, 270-point k-mesh for the density of states, spin-polarised): 6.8 min on 16 vCPUs (AMD EPYC)."]}}